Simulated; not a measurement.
{"formula": "InCrO4", "space_group": "Cmcm", "property": "surface energy and band edges", "of": {"face": "(0 0 1)", "termination": "half a plane of In, with O at 0.26 Å beneath it as cut"}, "method": {"name": "r²SCAN+U (U = 1 eV on Cr) on a slab, with HSE06 for the band edges that are marked so", "program": "dft", "known_error": "Magnets with a gap are untested, and on ten faces of other crystals ionisation energies were on average 0.8 eV too low in r²SCAN and 0.4 eV off in HSE06, and up to 1.7 and 1.1 too low. No slab in those tests had a U."}, "notes": ["The slab was started in the crystal's magnetic order, and no other was tried at the face.", "The moments are sizes, for each element's outermost atoms, however deep those lie. Each is within a sphere whose radius is about 0.4 of its atom's shortest bond, so a change in that bond at the face changes the value by that alone.", "The cut leaves half of one plane on each side, and a face that ends in a whole plane can have very different values.", "The cut breaks 12.7 In–O (2.16 to 2.17 Å) bonds per nm², for the two new faces together.", "The slab is bare and stoichiometric. A learned potential (PET-OMat) chose its cut and starting positions, from which r²SCAN+U relaxed it, with its middle held. A reconstruction may have been missed.", "The remaining notes are on the crystal's structure and ground state.", "r²SCAN+U can choose the wrong magnetic order, or give one to a crystal that really has none."], "caution": "Some of these results are doubtful; see the notes after them.", "structure": {"cell": {"a": 5.728, "b": 8.249, "c": 6.678}, "sites": [["In", "4a", 0, 0, 0], ["Cr", "4c", 0, 0.3634, 0.25], ["O", "8f", 0, 0.2596, 0.0391], ["O", "8g", 0.2411, 0.9787, 0.25]], "relaxed_in": "r²SCAN+U (U = 1 eV on Cr)", "starting_structure": "a calculated one from the Open Quantum Materials Database", "slab": {"atoms": 72, "thickness_A": 20.0, "surface_cell": {"a": 5.73, "b": 8.25, "gamma": 90.0}}}, "values": {"surface_energy_J_per_m2": 0.68, "ionisation_energy_eV": 5.9, "electron_affinity_eV": 5.33, "ionisation_energy_hse06_eV": 7.04, "electron_affinity_hse06_eV": 4.76, "gap_at_face_eV": 0.56, "tensile_surface_stress_averaged_over_directions_N_per_m": -0.5, "outer_atoms_move_out_from_slab_middle_A": {"In": 0.22}, "moment_within_spheres_of_topmost_atoms_μB": {"Cr": 0.0}, "their_moment_within_spheres_in_the_crystal_μB": {"Cr": 0.78}}, "ground_state": {"method": "r²SCAN+U", "program": "dft", "energy_above_hull_meV_per_atom": 73, "magnetic_order": "antiferromagnetic", "kind_of_order_is_decided_in_this_method": false}, "notes_on_the_results": {"notes": ["In HSE06 the crystal and the slab may have their open shells in different states, so its band edges are less sure.", "In the slab's middle, the orbitals that have a U started from the crystal's own filling. Near its faces they went on from a thinner slab's, which had started from that too. The free atoms were slightly shaken. Some or all of the outer Cr ions ended in another filling than the crystal's. The outer ions' other fillings weren't searched, and one may lie lower.", "The remaining notes are on the crystal's structure and ground state.", "The magnetic order is undecided, since the lowest states are too close to rank with confidence.", "The gap depends on the order: in r²SCAN+U and on the same k-points, another state, with a net moment of 1.0 μB per formula unit, has a gap that is 0.37 eV narrower.", "In our tests on oxides of tetravalent or pentavalent Cr, so narrow a gap in r²SCAN with a U was typically a quarter of HSE06's. So it may be several times too narrow, though the only one that we could set against measurement was too wide."]}, "run_times": {"this_property": ["The learned potential PET-OMat, first guess at the structure, which DFT may not use (12 atoms): 10 s on 4 vCPUs (AMD EPYC).", "The learned potential PET-OMat, screening and relaxations of candidate slabs, 3 runs (at most 96 atoms): from 88 s (1 face) to 10 min (13 faces) on 16 vCPUs (AMD EPYC), summing to 13 min.", "r²SCAN+U relaxation in a fixed cell, 9 runs (spin-polarised): from 69 s (12 atoms, 240 k-points, 5 steps) to 10 min (72 atoms, 12 k-points, cell with vacuum, 6 steps) on 16 vCPUs (Intel Xeon), summing to 35 min.", "r²SCAN+U single point, 2 runs (12 atoms, spin-polarised): 93 s (240 k-points) and 2.2 min (234 k-points) on 4 vCPUs (Intel Xeon).", "r²SCAN+U single point, 9 runs (spin-polarised): from 40 s (24 atoms, 120 k-points) to 5.3 min (72 atoms, 20 k-points, cell with vacuum) on 16 vCPUs (Intel Xeon), summing to 18 min.", "r²SCAN+U single point with band energies, 2 runs (72 atoms, spin-polarised, cell with vacuum): 4.8 min (18 k-points, bands at 22 k-points) and 7.1 min (20 k-points, bands at 29 k-points) on 16 vCPUs (Intel Xeon).", "r²SCAN+U single point with band energies, 2 runs (12 atoms, bands at 1 k-point, spin-polarised): 22 s (48 k-points) and 48 s (180 k-points) on 4 vCPUs (Intel Xeon).", "HSE06 single point with band energies (12 atoms, 48 k-points, bands at 4 k-points, spin-polarised): 33 s on 16 vCPUs (Intel Xeon).", "HSE06 single point, 2 runs (48 atoms, spin-polarised, cell with vacuum): 42 min (6 k-points) and 2.1 h (8 k-points) on 16 vCPUs (Intel Xeon).", "Together these used 67 vCPU-hours.", "These runs were for 4 cuts of its faces together."]}}